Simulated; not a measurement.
{"material": "amorphous Si₈₅B₁₅ at 2.456 g/cm³", "nominal_atomic_percent": {"B": 15.0, "Si": 85.0}, "how_its_cells_were_made": "Learned potentials (NEPs) cooled 6 melts of about 100 atoms (starting temperature 2300 to 2600 K) at 5.1 to 360 K/ps, at the stated density. Of several coolings of each, the amorphous one of lowest energy was annealed by the learned potential PET-MAD. The amorphous ones were 6 from NEP89. VASP, in r²SCAN+rVV10 without spin, then relaxed each glass's atoms at 0 K. Springs hindered gas molecules from forming while it was hot. The density is an input. So fast a quench leaves far more dangling bonds than a real film has, and the composition may really crystallise or unmix.", "cell": "Number 2 of 6. One cell's values scatter about the glass's.", "atoms_in_the_cell": {"B": 14, "Si": 83}, "structure": {"method": "A learned potential's quench, last relaxed in r²SCAN+rVV10 by our DFT code.", "cubic_cell_side_angstrom": 11.884, "positions_angstrom": {"B": [[6.03, 5.47, 6.41], [4.38, 4.74, 5.88], [4.6, 1.05, 6.31], [5.9, 9.18, 6.74], [1.49, 9.93, 3.85], [5.83, 9.61, 8.38], [0.81, 8.44, 11.25], [4.79, 0.25, 3.16], [10.58, 6.59, 8.12], [7.26, 6.57, 9.33], [1.82, 9.52, 0.5], [5.51, 6.32, 2.78], [11.86, 5.93, 7.27], [4.74, 10.47, 2.56]], "Si": [[5.81, 0.35, 4.91], [8.36, 2.51, 7.17], [10.96, 0.98, 0.08], [7.78, 1.6, 5.14], [3.4, 3.56, 1.94], [3.7, 2.66, 5.54], [6.62, 9.77, 2.86], [1.06, 11.16, 5.39], [6.74, 11.72, 11.51], [11.71, 5.12, 11.55], [0.04, 1.16, 4.36], [8.29, 7.3, 4.25], [0.2, 2.87, 11.17], [3.39, 1.67, 3.35], [0.18, 3.46, 4.22], [5.08, 5.05, 1.28], [1.95, 2.3, 0.64], [10.58, 8.61, 11.67], [8.54, 6.67, 7.78], [5.31, 1.29, 8.14], [2.01, 1.1, 8.54], [7.13, 3.36, 3.85], [1.84, 2.86, 6.98], [6.44, 11.36, 9.1], [3.89, 9.58, 0.96], [6.16, 5.19, 8.47], [5.73, 5.08, 4.39], [10.35, 9.86, 1.71], [8.8, 11.65, 9.23], [1.88, 4.75, 3.26], [10.65, 2.3, 7.22], [9.65, 0.65, 4.11], [3.89, 6.19, 11.44], [5.02, 0.14, 1.19], [1.48, 6.54, 10.76], [2.32, 7.6, 1.13], [6.8, 2.9, 8.83], [3.97, 9.51, 6.24], [10.6, 3.16, 9.33], [5.04, 8.27, 11.26], [8.37, 3.11, 1.92], [8.0, 4.7, 6.46], [6.92, 10.17, 5.22], [2.39, 8.46, 7.78], [9.29, 0.93, 1.84], [10.27, 4.12, 2.89], [10.22, 5.41, 9.75], [7.1, 2.16, 11.03], [3.0, 11.69, 6.72], [3.27, 4.6, 7.6], [0.72, 6.66, 2.54], [8.82, 5.09, 4.37], [1.18, 7.04, 6.07], [9.12, 9.44, 9.97], [10.67, 5.92, 1.55], [2.95, 5.92, 4.95], [8.19, 5.74, 10.87], [1.7, 6.2, 8.38], [7.06, 4.15, 0.31], [3.43, 9.53, 3.85], [11.03, 10.24, 6.59], [0.7, 9.28, 9.35], [10.77, 0.11, 8.02], [7.07, 7.54, 2.3], [2.51, 10.65, 10.78], [0.46, 8.29, 4.23], [4.04, 9.36, 9.37], [9.27, 10.46, 5.1], [8.89, 7.14, 0.72], [0.85, 10.52, 2.01], [3.85, 7.3, 3.21], [6.89, 7.43, 6.18], [1.27, 0.92, 2.39], [8.17, 10.87, 1.39], [0.4, 11.75, 9.9], [11.85, 4.11, 6.42], [10.53, 8.61, 8.26], [3.4, 0.8, 11.58], [9.27, 1.66, 10.52], [4.25, 4.45, 9.73], [10.09, 8.72, 3.77], [3.8, 2.08, 9.73], [6.89, 8.46, 9.75]]}}, "density": {"method": "It's an input.", "g_per_cm3": 2.46}, "pressure": {"method": "The static pressure at that density, in r²SCAN+rVV10 by our DFT code.", "known_error": "It was within 1.5 GPa of VASP's in 19 films. It depends on the quench, and isn't a prediction of a deposited film's stress.", "gpa": 1.0}, "thermal_conductivity": {"method": "Calculated by the harmonic theory of Allen and Feldman, in r²SCAN+rVV10 without spin, by our plane-wave PAW DFT code. That relaxed the cell's atoms again at its volume, to 0.003 eV/Å, and found its force constants by perturbation theory, at 500 eV and the k-point (¼, ¼, ¼). They were interpolated to 4×4×4 wavevectors. The long-ranged forces of the Born charges are left out in this cell, where the filled and empty levels at that k-point, which may be a defect's, lie within 0.5 eV, and the levels there are smeared by 0.05 eV. A mode's diffusivity sums its couplings to the others by the heat flux, and we gave that sum's delta function a Gaussian's standard deviation of 1.1 meV, which is four spacings of the lower half of the modes. The modes have Bose–Einstein statistics, and the structure is frozen at every temperature. Anharmonicity, the long free paths of sound waves, any electrons' heat and a film's interfaces are left out.", "known_error": "It failed its check, and can read far too low. For 17 films of silicon nitride, silicon and carbon at room temperature, it gave a median 0.7 of the measured value, and 0.4 to 1.0 for eight in ten. It told them apart no better than one constant does. Hydrogenated silicon came out at a third of the measured value, and a bulk diamond-like carbon at under a tenth. Three carbon films read 0.8 to 1.5 at room temperature, and 0.4 to 0.9 at 100 K.", "cautions": ["Some of these results are doubtful; see the notes after them."], "at_300_k_w_per_m_k": 0.701, "along_x_y_and_z_at_300_k_w_per_m_k": [0.716, 0.692, 0.694], "by_temperature_w_per_m_k": {"100 K": 0.423, "150 K": 0.554, "200 K": 0.629, "250 K": 0.673, "300 K": 0.701, "400 K": 0.731, "500 K": 0.746, "600 K": 0.755}, "notes_on_the_results": {"cautions": ["In this cell, halving or doubling the Gaussian changes the value at 100 K by 13%."]}}, "run_times": ["r²SCAN+rVV10 relaxation, perturbation theory and Allen–Feldman sums in our DFT code (97 atoms): 539 s on 16 vCPUs (AMD EPYC)."]}